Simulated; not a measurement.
{"material": "amorphous SiO₂/largely crystalline HfO₂ with an oxide layer of 75% Nb and 25% Y", "family": "dipole layers between amorphous silica and largely crystalline hafnia", "design": {"dopant": "Y", "codopant": "Nb", "share": 75}, "added_cations_1e14_per_cm2": {"Nb": 5.44, "Y": 1.81}, "method": "Learned potentials made this structure. NEP89 quenched the two films, and PET-MAD relaxed them, and then, with every mass set to 25 u, melted the middle of the stack at 5000 K, held it at 3200 K for 4.5 ps, cooled it to 1400 K in 9 ps and then to 100 K, and relaxed it. r²SCAN at 500 eV (PAW, Γ point, dipole correction) then relaxed it for up to 12 steps, towards 0.12 eV/Å. Atoms tagged 0 stayed where the potentials put them, and those tagged 2 moved as one body. The undoped stacks' and crystalline oxides' values were calculated beforehand in the DFT code, with the same PAW files. A threshold shift is the vacuum step of a blank, which is the same stack with a layer of HfO₂, less this stack's.", "check_against_measurements": "This method missed its check: for six elements, differences between mean shifts were 0.32 V off, where 0.25 was allowed and predicting no change gives 0.44. That supports a large change's direction, and not its size. The other quantities are unchecked. No measured shift was compared for Nb. Measured with Y alone, in other stacks: −0.14 V for 0.1 nm of its oxide, and −0.22 V for 0.7 nm (Zheng et al., IEEE Transactions on Electron Devices, 2022).", "limits": "There is no silicon channel, gate metal or fixed charge, and the layer was put at the interface by hand. The potentials have no explicit long-range electrostatics. PET-MAD's energies favour large dipoles more than r²SCAN's do, so it probably exaggerates differences between layers. The slab's free faces can set its gap. The melt's height is fixed by an assumed volume for each oxide, which the added thickness mostly repeats.", "note": "This is one small glass. Its step scatters from glass to glass by 0.6 to 1.2 V, depending on the layer, so only the mean of many is a prediction. A state's shares are as the DFT code divides it among the atoms, and another division would give other shares.", "zero_of_the_shifts": "The blank only adds HfO₂ to HfO₂, which should shift nothing, yet its vacuum step lies 0.26 ± 0.05 V from that of the stack with no layer, for an unknown cause. So the zero of these shifts is unsure by about that much, and those from the blank were mostly more negative than the measured ones. This layer's mean shift is negative from the blank and positive from the stack with no layer, so the calculation doesn't show which way it moves a threshold.", "threshold_shift_of_all_cells_V": {"mean": -0.268, "standard_error": 0.062, "cells": 126, "mean_from_the_stack_with_no_layer": 0.007}, "r2SCAN": {"vacuum_step_hafnia_less_silica_eV": -1.064, "slab_gap_eV": 3.367, "highest_filled_state_shares": {"Si": 0.0, "O": 0.96, "Hf": 0.04, "Nb": 0.0, "Y": 0.0}, "lowest_empty_state_shares": {"Si": 0.02, "O": 0.35, "Hf": 0.02, "Nb": 0.6, "Y": 0.01}, "threshold_shift_V": 0.212, "largest_force_left_eV_per_angstrom": 0.188, "dopants": {"Nb": {"effective_coordination_number": 4.31, "oxygen_bond_angstrom": 1.896, "share_of_its_oxygens_on_Si": 0.26, "share_of_its_oxygens_on_Hf": 0.67}, "Y": {"effective_coordination_number": 5.09, "oxygen_bond_angstrom": 2.258, "share_of_its_oxygens_on_Si": 0.27, "share_of_its_oxygens_on_Hf": 0.73}}, "Si_O_Si_bridges": 43, "oxygens_on_one_Si": 10, "O_O_bonds": 0}, "structure_from_the_learned_potentials": {"cell_angstrom": [10.5, 10.5, 30.0], "elements": "Si O Si O O O O O O Si O O O O Si Si O Si O Si O O O O Si O Si Si O O Si O O Si Si Si O O O Si O Si O O O Si Si Si Si O O O O O O O O O O O Si Si O O Si O O Si O O O O O O O Hf Hf O O Hf O O O Hf O O Hf O Hf O O Hf O Hf O O Hf Hf O O Hf O O Hf O O O O Hf Hf Hf O O O O O Hf O Hf O O O O O O O O Hf Hf O O O Hf Hf Hf O O O O O O Hf Hf O O O Nb O O O O O Nb Nb O Nb Y Nb O O O O O O O O Y O Nb O", "tags": "00010100001101010001111001111001111101100101001000011001000111011110001111212111112121212121211111221211212122221112212222211211122122121222122211111111111111111111111111", "positions_angstrom": [[9.522, 5.212, 6.596], [1.116, 10.161, 7.807], [8.882, 2.516, 6.589], [2.666, 9.584, 11.901], [2.77, 6.05, 5.764], [8.042, 3.161, 12.525], [8.828, 3.955, 5.812], [6.67, 3.954, 9.162], [2.35, 8.626, 5.882], [1.227, 9.735, 6.217], [4.365, 6.61, 13.678], [7.336, 7.434, 12.562], [7.623, 1.512, 6.322], [4.17, 8.345, 10.176], [9.323, 7.994, 6.536], [3.34, 4.422, 9.349], [2.025, 3.406, 5.501], [4.542, 7.228, 9.047], [2.175, 1.933, 7.552], [2.355, 0.408, 12.818], [8.185, 1.15, 10.908], [0.809, 1.836, 9.712], [2.211, 1.756, 11.898], [5.944, 7.46, 8.228], [6.15, 8.318, 6.848], [3.759, 0.765, 13.582], [3.381, 5.42, 14.356], [10.378, 8.321, 9.572], [2.816, 0.099, 9.535], [8.635, 5.38, 7.964], [1.447, 2.0, 6.095], [7.543, 9.181, 10.632], [5.931, 2.298, 11.087], [8.438, 8.376, 11.748], [9.245, 4.04, 11.881], [1.351, 2.741, 10.965], [1.71, 0.561, 5.374], [4.198, 3.082, 9.478], [5.488, 9.419, 13.954], [3.375, 7.465, 6.332], [9.518, 6.581, 5.754], [7.189, 1.889, 11.998], [7.717, 8.217, 6.428], [4.248, 5.75, 9.696], [3.365, 7.484, 7.957], [2.111, 4.739, 6.477], [2.763, 9.183, 10.346], [8.258, 4.146, 8.939], [6.875, 0.624, 7.488], [3.033, 4.495, 7.773], [9.944, 7.774, 8.042], [6.514, 1.164, 13.288], [0.121, 3.217, 11.886], [5.924, 9.937, 6.94], [8.842, 2.826, 8.187], [9.952, 9.879, 9.869], [4.935, 7.755, 5.877], [0.576, 4.932, 6.976], [10.242, 9.147, 5.847], [1.475, 8.254, 9.886], [8.41, 10.374, 9.929], [5.727, 2.698, 9.544], [5.98, 1.523, 8.481], [9.556, 7.568, 10.82], [5.245, 0.561, 14.122], [8.921, 4.434, 10.359], [9.053, 9.465, 12.78], [1.67, 0.915, 8.704], [10.326, 1.927, 6.217], [8.086, 10.448, 8.334], [2.093, 4.089, 10.355], [1.48, 4.748, 18.912], [1.106, 0.049, 13.746], [3.252, 7.246, 19.386], [1.505, 4.63, 24.622], [0.602, 1.457, 16.764], [8.51, 6.075, 23.092], [1.342, 7.234, 17.351], [10.364, 7.412, 19.597], [10.019, 8.956, 20.861], [1.51, 1.171, 21.024], [4.324, 1.906, 18.104], [6.753, 2.24, 22.616], [10.306, 1.625, 19.977], [1.498, 2.187, 24.559], [2.52, 0.453, 16.527], [3.254, 3.482, 24.198], [9.488, 2.011, 18.027], [6.755, 3.489, 24.202], [9.534, 4.949, 18.123], [5.008, 9.881, 24.618], [3.149, 1.59, 19.892], [10.252, 7.482, 22.601], [3.25, 5.241, 19.926], [8.768, 0.487, 20.945], [1.498, 9.024, 21.131], [6.79, 10.372, 20.122], [3.363, 8.676, 20.704], [6.758, 10.209, 22.805], [8.511, 9.887, 24.616], [6.99, 8.614, 16.966], [3.258, 4.953, 22.806], [4.06, 4.993, 18.019], [6.698, 7.029, 20.274], [10.254, 10.208, 22.795], [6.964, 4.532, 19.59], [3.253, 2.232, 22.61], [7.137, 2.03, 19.551], [5.008, 0.824, 23.096], [10.258, 8.736, 24.184], [1.506, 0.821, 23.083], [10.247, 2.236, 22.604], [1.486, 1.799, 18.681], [1.561, 5.772, 21.07], [8.492, 6.11, 20.983], [8.506, 2.194, 24.568], [5.008, 6.072, 23.095], [4.776, 8.973, 16.638], [3.259, 8.735, 24.188], [6.768, 7.488, 22.61], [3.262, 7.481, 22.606], [3.26, 10.205, 22.798], [5.002, 4.633, 24.626], [7.967, 8.678, 20.303], [6.204, 7.246, 18.33], [1.507, 7.439, 24.554], [5.128, 1.079, 20.928], [10.285, 5.385, 20.14], [6.071, 3.137, 20.745], [8.518, 7.444, 24.567], [6.757, 4.96, 22.813], [5.212, 1.087, 15.68], [8.506, 0.828, 23.09], [1.507, 6.067, 23.088], [1.093, 5.057, 16.975], [5.001, 2.19, 24.572], [9.752, 1.202, 15.161], [5.013, 7.44, 24.565], [8.507, 4.638, 24.623], [10.257, 4.954, 22.802], [5.026, 5.962, 20.975], [6.763, 8.737, 24.194], [10.253, 3.484, 24.194], [1.509, 9.881, 24.609], [7.122, 3.572, 16.952], [1.306, 3.228, 16.292], [4.134, 0.188, 17.232], [8.823, 7.879, 17.413], [0.13, 7.887, 14.17], [9.592, 3.457, 20.241], [4.09, 3.407, 20.31], [0.199, 9.755, 16.428], [5.927, 7.638, 13.834], [8.216, 3.561, 18.4], [8.136, 9.402, 15.377], [10.498, 8.433, 17.835], [4.977, 3.434, 16.622], [9.785, 9.956, 14.57], [5.433, 8.832, 20.635], [2.725, 5.92, 15.782], [2.039, 5.436, 13.407], [10.388, 9.97, 19.11], [9.471, 5.4, 12.737], [10.282, 5.45, 15.48], [6.409, 7.141, 15.489], [3.467, 10.161, 19.132], [3.931, 7.063, 17.347], [4.299, 4.167, 14.697], [0.291, 6.129, 13.889], [6.548, 10.159, 18.182]]}, "structure_after_r2SCAN": {"cell_angstrom": [10.5, 10.5, 30.0], "elements": "Si O Si O O O O O O Si O O O O Si Si O Si O Si O O O O Si O Si Si O O Si O O Si Si Si O O O Si O Si O O O Si Si Si Si O O O O O O O O O O O Si Si O O Si O O Si O O O O O O O Hf Hf O O Hf O O O Hf O O Hf O Hf O O Hf O Hf O O Hf Hf O O Hf O O Hf O O O O Hf Hf Hf O O O O O Hf O Hf O O O O O O O O Hf Hf O O O Hf Hf Hf O O O O O O Hf Hf O O O Nb O O O O O Nb Nb O Nb Y Nb O O O O O O O O Y O Nb O", "tags": "00010100001101010001111001111001111101100101001000011001000111011110001111212111112121212121211111221211212122221112212222211211122122121222122211111111111111111111111111", "positions_angstrom": [[9.522, 5.212, 6.596], [1.116, 10.161, 7.807], [8.882, 2.516, 6.589], [2.588, 9.625, 11.87], [2.77, 6.05, 5.764], [8.156, 3.11, 12.507], [8.828, 3.955, 5.812], [6.67, 3.954, 9.162], [2.35, 8.626, 5.882], [1.227, 9.735, 6.217], [4.881, 6.125, 13.436], [7.676, 7.173, 12.423], [7.623, 1.512, 6.322], [4.214, 8.369, 10.169], [9.323, 7.994, 6.536], [3.364, 4.419, 9.346], [2.025, 3.406, 5.501], [4.542, 7.228, 9.047], [2.175, 1.933, 7.552], [2.694, 0.451, 12.831], [8.373, 1.151, 10.786], [0.873, 1.798, 9.778], [2.424, 1.804, 11.935], [5.944, 7.46, 8.228], [6.15, 8.318, 6.848], [4.264, 0.604, 13.243], [3.96, 4.84, 14.062], [10.494, 8.285, 9.505], [2.861, 0.104, 9.488], [8.635, 5.38, 7.964], [1.447, 2.0, 6.095], [7.704, 9.116, 10.646], [6.067, 2.225, 11.081], [8.667, 8.214, 11.627], [9.366, 3.98, 11.86], [1.475, 2.706, 11.0], [1.71, 0.561, 5.374], [4.236, 3.093, 9.539], [5.789, 9.024, 13.731], [3.375, 7.465, 6.332], [9.518, 6.581, 5.754], [7.386, 1.812, 11.907], [7.717, 8.217, 6.428], [4.251, 5.756, 9.697], [3.365, 7.484, 7.957], [2.111, 4.739, 6.477], [2.808, 9.208, 10.329], [8.258, 4.146, 8.939], [6.875, 0.624, 7.488], [3.033, 4.495, 7.773], [9.944, 7.774, 8.042], [6.929, 0.821, 13.087], [0.228, 3.125, 11.92], [5.924, 9.937, 6.94], [8.842, 2.826, 8.187], [10.051, 9.829, 9.817], [4.935, 7.755, 5.877], [0.576, 4.932, 6.976], [10.242, 9.147, 5.847], [1.578, 8.23, 9.836], [8.514, 10.318, 9.892], [5.762, 2.68, 9.57], [5.98, 1.523, 8.481], [9.706, 7.415, 10.654], [5.666, 0.166, 13.86], [8.984, 4.36, 10.346], [9.442, 9.234, 12.609], [1.67, 0.915, 8.704], [10.326, 1.927, 6.217], [8.086, 10.448, 8.334], [2.107, 4.083, 10.337], [2.409, 4.249, 18.493], [1.72, 0.235, 14.088], [4.141, 6.624, 19.092], [2.44, 3.937, 24.322], [1.356, 0.846, 16.233], [9.446, 5.382, 22.792], [2.167, 6.74, 17.003], [11.248, 6.75, 19.271], [10.953, 8.269, 20.576], [2.394, 0.517, 20.712], [5.11, 1.332, 17.806], [7.688, 1.546, 22.316], [11.226, 0.948, 19.588], [2.434, 1.493, 24.26], [3.185, -0.309, 16.295], [4.189, 2.789, 23.899], [10.326, 1.35, 17.681], [7.69, 2.796, 23.903], [10.376, 4.288, 17.8], [5.943, 9.187, 24.319], [4.007, 1.01, 19.623], [11.187, 6.789, 22.302], [4.179, 4.622, 19.597], [9.692, -0.181, 20.656], [2.419, 8.361, 20.867], [7.721, 9.707, 19.895], [4.289, 8.036, 20.421], [7.693, 9.516, 22.506], [9.446, 9.194, 24.317], [7.719, 7.897, 16.848], [4.193, 4.26, 22.507], [5.026, 4.394, 17.719], [7.632, 6.353, 20.044], [11.19, 9.515, 22.495], [7.882, 3.859, 19.332], [4.188, 1.539, 22.311], [8.048, 1.376, 19.269], [5.944, 0.13, 22.797], [11.193, 8.043, 23.885], [2.441, 0.127, 22.784], [11.182, 1.543, 22.305], [2.354, 1.201, 18.324], [2.481, 5.038, 20.76], [9.433, 5.426, 20.693], [9.442, 1.501, 24.268], [5.944, 5.378, 22.796], [5.534, 8.418, 16.533], [4.195, 8.041, 23.889], [7.704, 6.794, 22.31], [4.197, 6.787, 22.306], [4.195, 9.512, 22.498], [5.937, 3.939, 24.327], [8.888, 7.999, 20.039], [7.022, 6.55, 18.147], [2.443, 6.746, 24.255], [6.04, 0.443, 20.637], [11.201, 4.71, 19.815], [6.979, 2.478, 20.466], [9.453, 6.75, 24.267], [7.692, 4.266, 22.513], [5.741, 0.587, 15.428], [9.441, 0.134, 22.79], [2.442, 5.373, 22.788], [1.712, 4.475, 16.645], [5.936, 1.496, 24.273], [9.988, 0.637, 15.047], [5.948, 6.747, 24.265], [9.442, 3.944, 24.324], [11.192, 4.26, 22.503], [5.936, 5.306, 20.688], [7.698, 8.044, 23.895], [11.189, 2.79, 23.895], [2.444, 9.187, 24.31], [7.9, 2.907, 16.684], [1.901, 2.692, 15.888], [4.817, -0.394, 16.999], [9.6, 7.224, 17.137], [0.787, 7.614, 13.8], [10.542, 2.79, 19.891], [5.0, 2.791, 20.021], [0.716, 9.182, 16.123], [6.338, 7.243, 13.742], [9.052, 2.854, 18.079], [8.563, 8.653, 15.077], [11.277, 7.83, 17.532], [5.735, 2.872, 16.265], [10.119, 9.452, 14.437], [6.345, 8.192, 20.402], [3.428, 5.219, 15.56], [2.567, 4.982, 13.181], [11.294, 9.314, 18.831], [9.738, 5.327, 12.674], [10.947, 5.209, 15.199], [6.769, 6.548, 15.36], [4.32, 9.578, 18.919], [4.66, 6.418, 17.006], [4.926, 3.59, 14.292], [0.846, 5.839, 13.578], [7.497, 9.492, 17.973]]}, "run_times": ["melt and quench of 2 cells with the learned potential PET-MAD, 64 runs (170 atoms): 3,307 to 7,091 s each on 4 vCPUs (AMD EPYC, Intel Xeon).", "r²SCAN relaxation, 127 runs (170 atoms): 112 to 1,051 s each on 16 vCPUs (AMD EPYC, Intel Xeon).", "HSE06 single point, 4 runs (170 atoms): 429 to 949 s each on 16 vCPUs (AMD EPYC, Intel Xeon)."]}